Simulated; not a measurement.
{"formula": "Cu3SnF8", "space_group": "C222", "property": "phonon spectrum", "method": {"name": "harmonic phonons by finite displacements in r²SCAN", "program": "Our DFT code for the forces and phonopy 4.13 for the interpolation, with our own scripts for the force constants and sums", "known_error": "In our tests of r²SCAN, 11 of 136 crystals with a measured structure had an imaginary mode, and in 7 crystals whose lowest mode was at 20i to 73i cm⁻¹, VASP's lay within 9 cm⁻¹ of it."}, "notes": ["The force constants are from frozen waves at 6 distinct wavevectors, on a superlattice that is at least 10 Å across.", "The electrons are smeared by 0.15 eV, which weakens any anomaly that comes from the Fermi surface.", "The zone's boundary is listed only where a wave doubles the cell.", "The k-points can move a metal's low modes far: in our tests a denser mesh raised one by half in one metal, and made a large imaginary one real in another.", "The spectrum is that of this magnetic state, and weak moments that the real metal lacks could hide an instability.", "The dispersion's lines are in the reciprocal axes of the conventional cell, and run from Γ up to the wave that doubles the primitive cell. A point with * is interpolated, which is least sure for the lowest branches, and can make a real mode imaginary.", "A negative frequency is an imaginary one.", "Wavevectors q are in the reciprocal axes of the conventional cell. After ≡ comes the shortest equivalent one.", "The values leave out spin–orbit coupling.", "The remaining notes are on the crystal's structure and ground state.", "Without a U, r²SCAN can turn an insulating oxide or halide with moments into a metal.", "r²SCAN can give a metal moments that are too large, or that the real one lacks, and can choose the wrong order."], "caution": "Some of these results are doubtful; see the notes after them.", "structure": {"cell": {"a": 5.421, "b": 9.894, "c": 6.408}, "sites": [["Cu", "2a", 0, 0, 0], ["Cu", "4k", 0.25, 0.25, 0.7779], ["Sn", "2d", 0, 0, 0.5], ["F", "4g", 0, 0.1959, 0], ["F", "4h", 0, 0.2025, 0.5], ["F", "8l", 0.2506, 0.4827, 0.7221]], "relaxed_in": "r²SCAN", "starting_structure": "a calculated one from the Alexandria database"}, "values": {"has_imaginary_modes": true, "most_imaginary_frequency_cm-1": -106, "most_imaginary_at": "Γ", "highest_frequency_cm-1": 564, "optical_frequencies_at_gamma_cm-1": [-106, 34, 48, 49, 63, 79, 110, 115, 122, 129, 151, 159, 160, 164, 173, 185, 204, 224, 232, 242, 246, 269, 274, 314, 319, 343, 415, 445, 455, 500, 540, 541, 563], "frequencies_at_zone_boundary_cm-1": {"q = (1, 0, 0) ≡ (0, 1, 0)": [-102, -44, -12, 47, 47, 64, 68, 71, 74, 83, 97, 104, 121, 135, 156, 174, 181, 181, 195, 201, 227, 234, 242, 250, 261, 272, 308, 320, 342, 421, 449, 453, 514, 540, 541, 564], "q = (1/2, 1/2, 1/2)": [-84, -53, 23, 55, 62, 64, 76, 76, 95, 108, 125, 138, 152, 156, 158, 163, 165, 179, 186, 188, 213, 226, 241, 246, 266, 267, 302, 326, 332, 418, 440, 481, 510, 535, 549, 551], "q = (0, 0, 1/2)": [-74, -25, 28, 35, 53, 64, 65, 84, 91, 123, 125, 130, 135, 150, 157, 158, 159, 185, 186, 201, 208, 221, 223, 240, 272, 297, 299, 310, 344, 416, 445, 460, 501, 534, 541, 564], "q = (1, 0, 1/2) ≡ (0, 1, 1/2)": [-52, 18, 21, 26, 45, 51, 60, 72, 109, 112, 114, 120, 149, 156, 158, 165, 170, 171, 188, 193, 208, 229, 239, 246, 268, 276, 305, 309, 342, 421, 450, 460, 514, 534, 540, 564], "q = (1/2, 1/2, 0)": [-44, -39, 26, 50, 53, 64, 72, 85, 89, 101, 107, 136, 143, 147, 158, 163, 172, 180, 186, 216, 226, 230, 232, 236, 250, 278, 305, 324, 329, 419, 440, 472, 509, 536, 550, 561]}, "dispersion_cm-1": {"(ζ, 0, 0)": {"ζ = 0": [-106, 0, 0, 0, 34, 48, 49, 63, 79, 110, 115, 122, 129, 151, 159, 160, 164, 173, 185, 204, 224, 232, 242, 246, 269, 274, 314, 319, 343, 415, 445, 455, 500, 540, 541, 563], "ζ = 1/2*": [-44, -36, 21, 52, 54, 61, 62, 84, 96, 101, 103, 139, 148, 149, 154, 163, 175, 178, 185, 217, 223, 229, 231, 238, 252, 277, 306, 324, 328, 419, 441, 472, 508, 536, 550, 561], "ζ = 1": [-102, -44, -12, 47, 47, 64, 68, 71, 74, 83, 97, 104, 121, 135, 156, 174, 181, 181, 195, 201, 227, 234, 242, 250, 261, 272, 308, 320, 342, 421, 449, 453, 514, 540, 541, 564]}, "(0, ζ, 0)": {"ζ = 0": [-106, 0, 0, 0, 34, 48, 49, 63, 79, 110, 115, 122, 129, 151, 159, 160, 164, 173, 185, 204, 224, 232, 242, 246, 269, 274, 314, 319, 343, 415, 445, 455, 500, 540, 541, 563], "ζ = 1/2*": [-104, -36, 24, 33, 44, 49, 56, 71, 75, 94, 103, 119, 123, 144, 160, 172, 173, 174, 185, 209, 223, 232, 243, 248, 265, 273, 311, 320, 342, 417, 446, 454, 508, 540, 541, 564], "ζ = 1": [-102, -44, -12, 47, 47, 64, 68, 71, 74, 83, 97, 104, 121, 135, 156, 174, 181, 181, 195, 201, 227, 234, 242, 250, 261, 272, 308, 320, 342, 421, 449, 453, 514, 540, 541, 564]}, "(0, 0, ζ)": {"ζ = 0": [-106, 0, 0, 0, 34, 48, 49, 63, 79, 110, 115, 122, 129, 151, 159, 160, 164, 173, 185, 204, 224, 232, 242, 246, 269, 274, 314, 319, 343, 415, 445, 455, 500, 540, 541, 563], "ζ = 1/4*": [-91, -19, 16, 44, 46, 49, 63, 74, 83, 115, 118, 126, 134, 150, 150, 159, 165, 183, 185, 206, 215, 226, 230, 238, 273, 287, 310, 313, 344, 415, 445, 457, 500, 537, 541, 564], "ζ = 1/2": [-74, -25, 28, 35, 53, 64, 65, 84, 91, 123, 125, 130, 135, 150, 157, 158, 159, 185, 186, 201, 208, 221, 223, 240, 272, 297, 299, 310, 344, 416, 445, 460, 501, 534, 541, 564]}}, "density_of_states": {"bin_width_cm-1": 40, "percent_of_modes": [4, 13, 8, 11, 13, 10, 8, 5, 4, 0, 3, 6, 3, 7, 1], "percent_imaginary": 5.5}, "mean_frequency_cm-1": null, "zero_point_energy_meV_per_atom": null, "vibrational_entropy_J_per_K_mol_atoms": null, "isochoric_heat_capacity_J_per_K_mol_atoms": null}, "ground_state": {"method": "r²SCAN", "program": "our DFT code", "energy_above_hull_meV_per_atom": 154, "magnetic_order": "ferromagnetic", "kind_of_order_is_decided_in_this_method": false}, "notes_on_the_results": {"notes": ["The imaginary modes weren't calculated again with more k-points, although too few can make one where the bands are steep.", "There are imaginary modes at 6 of the 6 wavevectors that were calculated. The lowest calculated mode is 106i cm⁻¹ at Γ. It has 81% of its kinetic energy on F and 13% on Cu. F moves furthest. So in r²SCAN the crystal would distort at 0 K, but that functional can invent such a mode in a magnetic metal. In our test it gave a stable ferromagnet (hcp Co) a mode of about 250i cm⁻¹ in two codes, where PBEsol has a real one at 266 cm⁻¹.", "The sums over the modes don't count as values, since they need every mode to be real. With every imaginary mode, which is 5.5% of all, taken as a real one of the same size, the sums over the zone give a mean frequency of 226 cm⁻¹, a zero-point energy of 42.0 meV per atom, and at 298 K an entropy of 31.7 and a heat capacity of 21.9 J/(K·mol of atoms). The lowest gap in the spectrum runs from 344 to 415 cm⁻¹.", "It's calculated as a metal, without LO–TO splitting, so if the real crystal has a gap, the top of each band of modes may be too low.", "The forces are those of its calculated ferromagnetic order at 0 K.", "The remaining notes are on the crystal's structure and ground state.", "The magnetic order is undecided, since the lowest states are too close to rank with confidence."]}, "run_times": {"this_property": ["Our DFT code, r²SCAN single point, 92 runs (spin-polarised): from 24 s (12 atoms, 384 k-points) to 7.6 min (24 atoms, 192 k-points) on 16 vCPUs, summing to 3.7 h.", "phonopy, phonon spectrum and thermal properties from given force constants (12 atoms): 1 s on 4 vCPUs (AMD EPYC).", "phonopy, phonon density of states from given force constants (12 atoms): 1 s on 4 vCPUs (AMD EPYC).", "phonopy, phonon dispersion from given force constants (12 atoms): 1 s on 4 vCPUs (AMD EPYC).", "Together these used 59 vCPU-hours."]}}